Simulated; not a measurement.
{"formula": "Cu2MgSiS4", "space_group": "Pmn2_1", "property": "the gap and the moments in HISS, a hybrid with two range separations", "method": {"name": "a middle-range hybrid, starting from the crystal as relaxed in r²SCAN", "program": "dft", "run_in": "HISS", "in_general": "HISS has exact exchange only at middle range (Lucero et al., 2012). Spin–orbit coupling and zero-point motion are left out. Allowing for those, in our tests it usually beat HSE06 in main-group semiconductors above 1.5 eV (tetrahedral ones mostly within 0.3), copper and silver halides, and wide-gap ionic crystals, though there it stays too narrow. Narrower gaps were too wide, and transition-metal oxides' by up to 3 eV. The DFT code gives the levels and the moments, and our own scripts find the band edges among them.", "caveats": ["The authors of HISS fitted its three parameters partly to the band gaps of a small set of solids, and this crystal may have been among them."]}, "notes": ["The DFT code calculated the crystal as relaxed in r²SCAN, with no atom moved, in HISS, which has exact exchange only at middle range, on PBE: at most 36%, where two electrons are 0.8 Å apart, and none where they meet or are far apart."], "values": {"band_gap_by_HISS_in_eV": 3.68, "excess_of_the_least_direct_gap_over_the_band_gap_by_HISS_in_eV": 0}, "structure": {"cell": {"a": 7.543, "b": 6.406, "c": 6.17}, "sites": [["Cu", "4b", 0.2479, 0.1766, 0], ["Mg", "2a", 0, 0.3439, 0.4897], ["Si", "2a", 0, 0.678, 0.9919], ["S", "2a", 0, 0.3587, 0.889], ["S", "2a", 0, 0.6953, 0.3389], ["S", "4b", 0.2284, 0.8379, 0.8691]], "relaxed_in": "r²SCAN", "starting_structure": "a measured one from the Crystallography Open Database"}, "notes_on_the_results": {"notes": ["Band gap (HISS): 3.68 eV, direct, at Γ. r²SCAN's own gap is 2.22 eV, and direct."]}, "run_times": {"this_calculation": ["HISS single point with band energies (16 atoms, 36 k-points, bands at 6 k-points): 2.4 min on 16 vCPUs (Intel Xeon)."]}}